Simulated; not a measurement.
{"formula": "ScPd7Sb2", "space_group": "I4/mmm", "property": "optical response and colour of a metal", "method": {"name": "r²SCAN", "program": "dft", "known_error": "In our tests on 21 metals, its reflectance near 633 nm missed the measured one by 4 percentage points in the median, but by 19 to 28 in copper, TiN and AuAl₂, and in an earlier test by 38 in VN."}, "notes": ["The spectrum is that of independent particles, without local fields or spin–orbit coupling. The free electrons' damping isn't calculated, but taken as 0.1 eV. The transitions between bands are smeared by 0.1 eV, and their lifetimes, which would smooth peaks and dips, are left out.", "A reflectance is a flat surface's at normal incidence, and the colour is that of its mirror reflection in daylight. They and ε are means over polarisations. The film is free-standing and has that mean ε, and the sunlight is AM1.5G. The sphere is far smaller than the wavelength, and a value for a range is a mean over photon energy.", "The lowest plasmon is taken as the first energy at which ε₁ rises through zero with an ε₂ under 2, or under 5 if that zero is sharp."], "values": {"unscreened_plasma_energy_of_free_electrons_eV": 4.13, "least_unscreened_plasma_energy_over_polarisations_eV": 4.0, "polarisation_of_plasmon_and_onset": "none, as they are those of the mean ε", "lowest_plasmon_eV": null, "interband_onset_eV": null, "reflectance_percent": {"450 nm": 57, "550 nm": 61, "633 nm": 60, "650 nm": 60}, "permittivity_at_633_nm": {"ε1": -2.4, "ε2": 29}, "interband_ε2": {"0.5 eV": 40, "0.75 eV": 34, "1 eV": 33, "1.25 eV": 23, "1.5 eV": 28, "2 eV": 28, "3 eV": 12, "5 eV": 6.8}, "plasmonic_quality_−ε1/ε2_at_633_nm": 0.08, "colour_CIELAB": {"L*": 82, "a*": -2, "b*": 3, "C*": 3}, "sunlight_absorbed_by_an_opaque_piece_percent": 41, "daylight_through_a_10_nm_film_percent": 18, "width_of_hyperbolic_range_eV": 0.0, "absorption_of_a_small_sphere_in_water_um2_per_um3": {"400 to 700 nm": 14, "700 to 1350 nm": 4.6}, "mean_interband_ε2_from_800_to_2500_nm": 30}, "structure": {"cell": {"a": 4.007, "c": 22.174}, "sites": [["Sc", "2a", 0, 0, 0], ["Pd", "2b", 0, 0, 0.5], ["Pd", "4d", 0, 0.5, 0.25], ["Pd", "8g", 0, 0.5, 0.0891], ["Sb", "4e", 0, 0, 0.3319]], "relaxed_in": "r²SCAN", "starting_structure": "a calculated one from the Alexandria database"}, "ground_state": {"method": "r²SCAN", "program": "dft", "energy_above_hull_meV_per_atom": 33, "magnetic_order": "none"}, "notes_on_the_results": {"notes": ["The free electrons' plasma energy is 4.13 eV (4.0 across c and 4.4 along c). The mean ε₁ first rises through zero at 0.88 eV, but with an ε₂ of 35 that is too damped to count as a plasmon. The mean ε has no plasmon up to 24 eV.", "Up to 8 eV, the mean ε₂ of the transitions between bands has a local peak of 33 at 1.8 eV. It is already over 1 at 0.3 eV, the lowest energy that is looked at, so no onset is given.", "At 633 nm, by axis, ε is 1.6 + 24i across c and −10 + 38i along c. Depending on the polarisation, it reflects 56% across c and 68% along c, a contrast of 13 points by the unrounded values.", "The absorption of a small sphere of it in water has no strong, clear peak between 0.5 and 5 eV, but rises to 76 μm² per μm³ by 5 eV. The sphere's plasmon needs ε₁ near −3.5 and a small ε₂.", "From 1.82 eV to 2.06 eV, ε₁ is negative for one polarisation and positive for another, and that is the widest of several such stretches. But to count as hyperbolic it has to be larger in size than ε₂ in both, and no such range is 0.05 eV wide. Within that stretch it comes nearest at 1.85 eV, where ε is 2.1 + 25i across c and −4.1 + 46i along c."]}, "run_times": {"this_property": ["r²SCAN single point with independent-particle optics (10 atoms, 324 k-points, 162-point k-mesh for the optics, 177 bands, k·p interpolation between the k-points): 2.2 min on 4 vCPUs (Intel Xeon)."]}}